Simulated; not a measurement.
{"step": "Ni(CH2CHCH2)2* + H* → Ni(CH2CHCH2)* + CH3CHCH2*", "covered_by": "H*, 3 in the cell, or 2.6 a nm²", "face": "NiSi(111)", "about": "Part of a network of reactions for the thermal atomic layer deposition of NiSi on itself. The slab was cut from the crystal at rev-vdW-DF2's lattice (a = 5.156, b = 3.364, c = 5.600 Å), and is 8.2 Å thick, with its lowest 57% of atoms held and Ni and Si outermost. In rev-vdW-DF2 it had the lowest surface energy, by only 1 to 3%, of 39 endings of 9 low-index faces that aren't polar, each in its smallest cell, at chemical potentials midway between those of the film's equilibria with its two neighbouring solids. In rev-vdW-DF2's tests of this slab with Cl, CO and an adatom, a finer k-mesh than the energies' moved an energy of adsorption by up to 0.01 eV (0.8%), a wider cell (where the site was the same) by 0.009 eV (0.7%), and more held layers by 0.03 eV (2.3%), where the percentages are of those energies' mean size.", "method": "Plane-wave PAW DFT in our DFT code. rev-vdW-DF2 made the structures and vibrations, from starts that learned potentials proposed, and r²SCAN+rVV10, optB88-vdW and RPBE are single points on those structures. optB88-vdW is close kin to rev-vdW-DF2, so their agreement shows little. RPBE has no dispersion, so it binds large fragments too weakly, to the slab and to each other. A star marks what is adsorbed. Energies are electronic, with no zero-point energy unless they say so. PET-MAD ran with D3 dispersion. The slab is Ni42Si48, with its lowest 51 atoms held, in a cell of 1.16 nm² by 25 Å, with a dipole correction. Its k-mesh is 2×2 shifted for structures and 3×3 shifted for energies, which are extrapolated from a Gaussian smearing of 0.2 eV. Each energy had a search for lower electronic states. rev-vdW-DF2's also tested for a magnet, and the other methods have spin only where it found one. In a bond or a structure the slab's atoms are marked (s) and the layer's (l), and z is from the slab's highest atom under the layer alone. Atoms count as bonded within 1.22 times the sum of their covalent radii plus 0.1 Å, and hollows of different stacking aren't told apart. Wavenumbers are with the slab held still, so by the reduced mass the stretch of a bond to one of its atoms is too low, by up to about half where that atom is much the lighter. The layer is held still too, so the stretch of a heavy atom's bond to one of its light atoms can be several times too low. The layer's copies are spectators, and whatever the equation names is added to them. Every structure has that same count, which stay whole on the slab but are arranged anew, and its energy is taken against the layer alone, as its own search arranged it, which needn't be the lowest way. What is added can squeeze the spectators into the rest of a small cell, which can cost more than on a wide face at this coverage. Only a metal atom that is added, bare or in a complex, may bond to spectators, and not if one of its ligands is their like. Any other bond to one counts as another species, and so as another step. Whether such a layer would form, or last at a process's temperature, isn't tested here. Each reactant and product is at its lowest found, in a cell of its own with the whole layer. But Ni(CH2CHCH2)2* was sought by landing the free molecule, so a lower form may lie behind a barrier. A path may pass through such a form, and the values still count from the given one.", "the_layer_alone_in_rev-vdW-DF2": {"copies_by_their_bonds": {"H to 1 Si": 3}}, "search": "The learned potential PET-MAD began 64 scans, tried tops in 192 further arrangements of the spectators, and refined the lowest. A further search put DFT's top on the clean face among the spectators. DFT tried only the lowest few paths, and a lower one may exist. Moves between sites, of the spectators too, are taken to be faster than the step.", "known_errors": ["Against 15 barriers of small molecules on Ru, Rh, Ir and NiAl, derived from measurements (three are those of functionals that match molecular beams, one of them RPBE), the mean absolute error was 0.41 eV (46% of the mean size) in rev-vdW-DF2, 0.50 (55%) in r²SCAN+rVV10, 0.35 (39%) in optB88-vdW and 0.16 (18%) in RPBE. On average rev-vdW-DF2 put the 7 from the gas 0.56 eV (77%) too low, the 5 splittings on the surface 0.29 eV (31%) too low and the 3 recombinations 0.28 eV (22%) too high. In rev-vdW-DF2, 29 differences between them of over 0.2 eV (0.87 on average) were 58% off, and 86% had the right sign. So rev-vdW-DF2 missed our pass mark (0.2 eV and 25%, with differences under 50% off and 85% right in sign). RPBE met it. Trends between faces are barely tested. No measured case had a halogen, a precursor or a large ligand, or was on Mo or a silicide.", "In all 26 whole reactions that were checked against tabulated enthalpies (of metal halides, carbonyls and RuO₄), all four methods put the way from the gaseous precursor to the film too far uphill, by a mean 1.6 to 1.9 eV a molecule (47% to 57% of the mean size). Their spread doesn't show this error, and how it's shared among the steps is unknown.", "That check is of clean faces. Among spectators only two values were checked, water's binding among O on Ru and CO's barrier to burning among O on Rh (with 0.44 of a layer, against the measured 0.5), and the mean absolute error was 0.18 eV (20% of the mean size) in rev-vdW-DF2, 0.33 (37%) in r²SCAN+rVV10, 0.18 (21%) in optB88-vdW and 0.27 (30%) in RPBE. These are too few for a pass.", "A lower arrangement may exist. A fragment that is no step's reactant has seldom had such a start.", "Of 161 random states and tops on covered faces, a search twice as long from another seed found one lower by over 0.1 eV for 29 (18%), by 1.12 eV at most, and only a higher one for 25. It found one for 1 of the 2 that had none.", "In 14 random cases with no spin in the narrower cells, VASP's r²SCAN+rVV10 gave the saddles' heights over their two ends within 0.008 eV of this program's on average (1.0% of their mean size), and 0.04 eV at worst."], "outcome": "The top is a saddle that was converged on DFT's forces, with a negative curvature along its mode. DFT relaxations from its two sides gave the structures before and after it. Those could stop at 0.05 eV/Å, so either may be a shelf and no true minimum.", "top_above_the_reactants_eV": {"covered": {"rev-vdW-DF2": 0.62, "r²SCAN+rVV10": 0.7, "optB88-vdW": 0.63, "RPBE": 0.59, "range": "0.11 eV, 17% of their mean size (0.08 eV without RPBE)"}, "clean": {"rev-vdW-DF2": 1.5, "r²SCAN+rVV10": 1.76, "optB88-vdW": 1.55, "RPBE": 1.68}}, "rise_of_the_top_from_the_clean_face_eV": {"rev-vdW-DF2": 0.4, "r²SCAN+rVV10": 0.35, "optB88-vdW": 0.37, "RPBE": 0.45, "range": "0.10 eV, 25% of their mean size (0.05 eV without RPBE)", "signs": "agree"}, "rates": {"about": "By transition-state theory, at kT/h over the highest in free energy of the top and the two sides, with no tunnelling, diffusion or count of equivalent paths. Where two fragments meet, a constant is per site, and is to be multiplied by both coverages. The adsorbate's atoms vibrate harmonically on a rigid slab, with imaginary modes and those under 50 cm⁻¹ raised to that, which understates the entropy of what is loosely bound. They leave out the layer's own vibrations and the entropy of its arrangements. The products apart have no energy here, so no rise to them is counted.", "°C": [200, 300, 400], "forward": {"rev-vdW-DF2_zero_point_change_to_the_top_eV": -0.09, "rev-vdW-DF2_prefactor_over_the_top_at_300_°C_per_s": "2.3e+13", "log10_rate_constant_per_s": {"rev-vdW-DF2": [7.6, 8.7, 9.4], "r²SCAN+rVV10": [6.7, 7.9, 8.8], "optB88-vdW": [7.5, 8.6, 9.3], "RPBE": [7.9, 8.9, 9.7], "range": [1.2, 1.0, 0.9], "range_without_RPBE": [0.9, 0.8, 0.6]}}}, "in_rev-vdW-DF2": {"apart": {"Ni(CH2CHCH2)2*": "Ni to 3 Si; C to 1 Si (×2)", "H*": "H to 1 Si"}, "along_the_path": {"before": {"eV_against_the_top_on_the_structures_mesh": -0.12, "parting_Ni1–C10_Å": 2.1, "forming_C15–H18_Å": 2.67, "bonded": "Ni to 1 Ni and 3 Si; C to 1 Si; H to 1 Ni and 1 Si"}, "top": {"eV_against_the_top_on_the_structures_mesh": 0.0, "parting_Ni1–C10_Å": 2.18, "forming_C15–H18_Å": 1.85, "bonded": "Ni to 1 Ni and 3 Si; C to 1 Si; H to 1 Ni and 1 Si"}, "after": {"eV_against_the_top_on_the_structures_mesh": -1.17, "parting_Ni1–C10_Å": 4.39, "forming_C15–H18_Å": 1.1, "bonded": "Ni to 1 Ni and 3 Si; C to 1 Si"}}, "at_the_top": {"bonds_to_the_slab_Å": {"Ni1–Si(s)": [2.25, 2.28, 2.32], "Ni1–Ni(s)": [2.78], "C2–Si(s)": [1.94], "H18–Ni(s)": [1.62], "H18–Si(s)": [1.88]}, "own_bonds_Å": {"C2–C5": 1.49, "Ni1–C7": 2.18, "C5–C7": 1.38, "Ni1–C10": 2.18, "C10–C13": 1.42, "C13–C15": 1.38}, "bader_charge_e": -1.04, "bader_charges_e": {"Ni1": -0.08, "C2": -0.6, "C5": -0.06, "C7": -0.13, "C10": -0.15, "C13": -0.01, "C15": -0.08}, "work_function_eV": {"the_layer_alone": 4.91, "with_it": 4.3}, "wavenumbers_cm-1": "646i 72 94 104 125 144 160 174 187 192 217 247 278 335 349 427 452 502 592 670 693 702 731 838 848 885 892 922 943 959 1007 1036 1087 1170 1199 1241 1252 1300 1368 1387 1396 1447 1505 1523 2936 2991 3016 3028 3035 3046 3062 3092 3141 3152", "to_the_nearest_spectators_Å": ["H12–H(l) 2.37", "H16–H(l) 2.44", "H14–H(l) 3.25"], "structure_Å": "Ni1 0.00 0.00 0.97; C2 1.10 -3.25 1.86; H3 0.39 -4.08 2.03; H4 2.01 -3.47 2.44; C5 0.53 -1.96 2.31; H6 -0.51 -1.98 2.67; C7 1.30 -0.83 2.51; H8 2.38 -0.89 2.30; H9 1.02 -0.06 3.22; C10 -1.21 0.83 2.58; H11 -1.13 -0.07 3.20; H12 -2.24 1.02 2.26; C13 -0.45 1.97 2.95; H14 0.54 1.82 3.39; C15 -0.82 3.27 2.69; H16 -1.86 3.50 2.43; H17 -0.18 4.10 2.99; H18 -0.32 3.28 0.91; Si(s) -1.29 -1.14 -0.53; Ni(s) -1.94 1.13 -0.66; Si(s) 0.17 1.93 -0.31; Si(s) 1.87 -0.04 -0.29; Si(s) 1.67 -3.41 0.01; Ni(s) -1.25 3.76 -0.34; H(l) -4.12 -0.17 1.44; H(l) -3.95 3.17 1.22; H(l) 2.93 2.88 1.46"}}, "run_times": ["a search for a fragment's layers with the learned potential PET-MAD (117 atoms): 1,780 s on 16 vCPUs (AMD EPYC).", "anneals by molecular dynamics, and relaxations with a learned potential, and not DFT (93 atoms): 86 s on one shared H100.", "relaxations with a learned potential, and not DFT (93 atoms): 1 s on one shared H100.", "rev-vdW-DF2 relaxation of a slab in our DFT code, 5 runs (93 atoms): 55 to 103 s each on 16 vCPUs (AMD EPYC, Intel Xeon).", "rev-vdW-DF2 single point on a slab in our DFT code, with a search for lower electronic states, 4 runs (93 to 111 atoms): 27 to 459 s each on 16 vCPUs (AMD EPYC, Intel Xeon).", "a search for a fragment's poses with the learned potential PET-MAD (107 atoms): 1,981 s on 16 vCPUs (AMD EPYC).", "a search for a step's saddles with the learned potential PET-MAD, 3 runs (108 to 111 atoms): 471 to 7,146 s each on 16 vCPUs (AMD EPYC, Intel Xeon).", "a search for a fragment's poses among spectators with the learned potential PET-MAD (110 atoms): 849 s on 16 vCPUs (Intel Xeon).", "rev-vdW-DF2 search for a saddle and its ends in our DFT code, with the learned potential PET-MAD choosing the steps, 4 runs (111 atoms): 689 to 5,808 s each on 16 vCPUs (AMD EPYC, Intel Xeon).", "r²SCAN+rVV10 single point on a slab in our DFT code, with a search for lower electronic states, 2 runs (93 to 111 atoms): 229 to 263 s each on 16 vCPUs (Intel Xeon).", "optB88-vdW single point on a slab in our DFT code, with a search for lower electronic states, 2 runs (93 to 111 atoms): 70 to 107 s each on 16 vCPUs (AMD EPYC, Intel Xeon).", "RPBE single point on a slab in our DFT code, with a search for lower electronic states, 2 runs (93 to 111 atoms): 41 to 58 s each on 16 vCPUs (AMD EPYC, Intel Xeon).", "rev-vdW-DF2 relaxation of a held top in our DFT code, with the learned potential PET-MAD choosing the steps (111 atoms): 176 s on 16 vCPUs (Intel Xeon).", "rev-vdW-DF2 force constants of an adsorbate by finite differences in our DFT code, 3 runs (111 atoms): 500 to 961 s each on 16 vCPUs (AMD EPYC, Intel Xeon)."]}